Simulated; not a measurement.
{"series": "Permittivity and gap: rutile TiO₂ with 1 M for Ti and 1 Sb for Ti in 8 formula units, in the lowest arrangement found, stress-free", "what_changes": "M", "about": "These values are gathered from the members' own records, and the series may have further members that aren't given here. A pair of members is compared in the methods that have both. The methods disagree on it if two put it in opposite orders, each by more than any stated margin, and it's otherwise too close to tell if one is within that margin. Signs are counted likewise. A percentage is null where the mean size is within the margin. Agreement between methods doesn't show that they're right.", "quantities": [{"quantity": "1000 over the mean static permittivity", "methods_and_checks": ["DFT in VASP at 0 K, in small ordered cells, from structures that the learned potential PET-MAD proposed. Each functional has its own relaxations. A ferroelectric cell's permittivity is that of one frozen domain. So a dopant or strain that makes it more polar can lower it here, and yet raise it at room temperature, by bringing the Curie point nearer. No such permittivity has a check against measurements. Of the checks against measurements that bear on such cells, r²SCAN+rVV10 passed 1 and missed 3, as the members' records say. It missed the check of changes with doping and alloying. A doped cell is one arrangement in one shape of cell, either of which can decide the sign of a change. Undoped rutile TiO₂ is much too soft here. Its permittivity in r²SCAN+rVV10 is about 270 along a and 440 along c, against a measured 90 and 167 at room temperature, and 115 and 251 at 4 K (Samara and Peercy). So it probably turns polar too readily with strain or dopants. In PBEsol even the stress-free crystal distorts, by its vibration at (½, ½, ¼), which the real one doesn't."], "members": [{"member": "Al", "note": "By formal charges, its ions' shifts give a polarisation in µC/cm² of 5.9 in r²SCAN+rVV10, 6.4 in PBEsol and 5.8 in the LDA. Its own record lists a doubt.", "r²SCAN+rVV10": 4.9, "PBEsol": 6.1, "LDA": 9.9}, {"member": "Ga", "note": "By formal charges, its ions' shifts give a polarisation in µC/cm² of 6.3 in r²SCAN+rVV10, 7.5 in PBEsol and 6.3 in the LDA. Its own record lists a doubt.", "r²SCAN+rVV10": 7.0, "PBEsol": 4.7, "LDA": 9.1}, {"member": "In", "note": "By formal charges, its ions' shifts give a polarisation in µC/cm² of 12.3 in r²SCAN+rVV10, 15.3 in PBEsol and 11.4 in the LDA. Its own record lists a doubt.", "r²SCAN+rVV10": 9.4, "PBEsol": 9.7, "LDA": 10.7}, {"member": "La", "note": "As the cell repeats, its added Sb and La atoms form endless sheets of sites under 4.7 Å apart. By formal charges, its ions' shifts give a polarisation in µC/cm² of 7.3 in r²SCAN+rVV10, 6.1 in PBEsol and 8.4 in the LDA. Its own record lists a doubt.", "r²SCAN+rVV10": 26.8, "PBEsol": 27.2, "LDA": 22.5}, {"member": "Sc", "note": "As the cell repeats, its added Sb and Sc atoms form endless sheets of sites under 4.7 Å apart.", "r²SCAN+rVV10": 8.7, "PBEsol": 7.3, "LDA": 9.7}, {"member": "Y", "note": "As the cell repeats, its added Sb and Y atoms form endless sheets of sites under 4.7 Å apart. By formal charges, its ions' shifts give a polarisation in µC/cm² of 0 in r²SCAN+rVV10, 0 in PBEsol and 4.7 in the LDA. Its own record lists a doubt.", "r²SCAN+rVV10": 9.6, "PBEsol": 9.7, "LDA": 13.3}], "agreement": {"margin": 0.4, "all methods": {"on_each_member's_sign": {"agree": 6, "disagree": 0}, "on_each_pair's_order": {"agree": 12, "disagree": 1, "too_close_to_tell": 2}}, "PBEsol against r²SCAN+rVV10": {"on_each_member's_sign": {"agree": 6, "disagree": 0}, "on_each_pair's_order": {"agree": 13, "disagree": 1, "too_close_to_tell": 1}, "mean_difference": -0.283, "mean_absolute_difference_as_percent_of_the_mean_size": 8.6, "mean_absolute_difference_in_changes_between_members_as_percent_of_their_mean_size": 19.6}, "LDA against r²SCAN+rVV10": {"on_each_member's_sign": {"agree": 6, "disagree": 0}, "on_each_pair's_order": {"agree": 12, "disagree": 1, "too_close_to_tell": 2}, "mean_difference": 1.47, "mean_absolute_difference_as_percent_of_the_mean_size": 26.2, "mean_absolute_difference_in_changes_between_members_as_percent_of_their_mean_size": 46.9}}}, {"quantity": "the permittivity between fields of ±1 MV/cm along the most polarisable axis", "methods_and_checks": ["DFT in VASP at 0 K, in small ordered cells, from structures that the learned potential PET-MAD proposed. Each functional has its own relaxations. Of the checks against measurements that bear on such cells, r²SCAN+rVV10 passed none and missed 1, as the members' records say. A doped cell is one arrangement in one shape of cell, either of which can decide the sign of a change."], "members": [{"member": "Al", "note": "Its own record lists a doubt.", "r²SCAN+rVV10": 102.0, "PBEsol": 139.0, "LDA": 95.7}, {"member": "Ga", "note": "Its own record lists a doubt.", "r²SCAN+rVV10": 122.0, "PBEsol": 147.0, "LDA": 101.0}, {"member": "In", "note": "Its own record lists a doubt.", "r²SCAN+rVV10": 143.0, "PBEsol": 163.0, "LDA": 119.0}, {"member": "La", "note": "As the cell repeats, its added Sb and La atoms form endless sheets of sites under 4.7 Å apart. Its own record lists a doubt.", "r²SCAN+rVV10": 51.5, "PBEsol": 50.3, "LDA": 70.6}, {"member": "Sc", "note": "As the cell repeats, its added Sb and Sc atoms form endless sheets of sites under 4.7 Å apart.", "r²SCAN+rVV10": 158.0, "PBEsol": 186.0, "LDA": 140.0}, {"member": "Y", "note": "As the cell repeats, its added Sb and Y atoms form endless sheets of sites under 4.7 Å apart. Its own record lists a doubt.", "r²SCAN+rVV10": 131.0, "PBEsol": 151.0, "LDA": 126.0}], "agreement": {"margin": 4.2, "all methods": {"on_each_member's_sign": {"agree": 6, "disagree": 0}, "on_each_pair's_order": {"agree": 13, "disagree": 1, "too_close_to_tell": 1}}, "PBEsol against r²SCAN+rVV10": {"on_each_member's_sign": {"agree": 6, "disagree": 0}, "on_each_pair's_order": {"agree": 14, "disagree": 0, "too_close_to_tell": 1}, "mean_difference": 21.5, "mean_absolute_difference_as_percent_of_the_mean_size": 18.5, "mean_absolute_difference_in_changes_between_members_as_percent_of_their_mean_size": 33.1}, "LDA against r²SCAN+rVV10": {"on_each_member's_sign": {"agree": 6, "disagree": 0}, "on_each_pair's_order": {"agree": 14, "disagree": 1}, "mean_difference": -9.2, "mean_absolute_difference_as_percent_of_the_mean_size": 13.2, "mean_absolute_difference_in_changes_between_members_as_percent_of_their_mean_size": 41.4}}}, {"quantity": "the gap, in eV", "methods_and_checks": ["DFT in VASP at 0 K, in small ordered cells, from structures that the learned potential PET-MAD proposed. Each functional has its own relaxations, but for the hybrids and any G₀W₀, which are on the r²SCAN+rVV10 structures. Of the checks against measurements that bear on such cells, HSE06 passed 1 and missed none, as the members' records say. A doped cell is one arrangement in one shape of cell, either of which can decide the sign of a change."], "members": [{"member": "Al", "note": "Its own record lists a doubt.", "r²SCAN+rVV10": 2.28, "PBEsol": 1.84, "LDA": 1.83, "HSE06": 3.49, "dielectric-dependent hybrid": 3.3}, {"member": "Ga", "note": "Its own record lists a doubt.", "r²SCAN+rVV10": 2.24, "PBEsol": 1.79, "LDA": 1.78, "HSE06": 3.45, "dielectric-dependent hybrid": 3.22}, {"member": "In", "note": "Its own record lists a doubt.", "r²SCAN+rVV10": 2.35, "PBEsol": 1.9, "LDA": 1.89, "HSE06": 3.55, "dielectric-dependent hybrid": 3.35}, {"member": "La", "note": "As the cell repeats, its added Sb and La atoms form endless sheets of sites under 4.7 Å apart. Its own record lists a doubt.", "r²SCAN+rVV10": 2.64, "PBEsol": 2.29, "LDA": 2.22, "HSE06": 3.87, "dielectric-dependent hybrid": 3.86}, {"member": "Sc", "note": "As the cell repeats, its added Sb and Sc atoms form endless sheets of sites under 4.7 Å apart.", "r²SCAN+rVV10": 2.43, "PBEsol": 2.03, "LDA": 1.99, "HSE06": 3.63, "dielectric-dependent hybrid": 3.44}, {"member": "Y", "note": "As the cell repeats, its added Sb and Y atoms form endless sheets of sites under 4.7 Å apart. Its own record lists a doubt.", "r²SCAN+rVV10": 2.56, "PBEsol": 2.13, "LDA": 2.08, "HSE06": 3.76, "dielectric-dependent hybrid": 3.65}], "agreement": {"margin": 0.02, "all methods": {"on_each_member's_sign": {"agree": 6, "disagree": 0}, "on_each_pair's_order": {"agree": 15, "disagree": 0}}, "PBEsol against r²SCAN+rVV10": {"on_each_member's_sign": {"agree": 6, "disagree": 0}, "on_each_pair's_order": {"agree": 15, "disagree": 0}, "mean_difference": -0.42, "mean_absolute_difference_as_percent_of_the_mean_size": 17.4, "mean_absolute_difference_in_changes_between_members_as_percent_of_their_mean_size": 22.6}, "LDA against r²SCAN+rVV10": {"on_each_member's_sign": {"agree": 6, "disagree": 0}, "on_each_pair's_order": {"agree": 15, "disagree": 0}, "mean_difference": -0.452, "mean_absolute_difference_as_percent_of_the_mean_size": 18.7, "mean_absolute_difference_in_changes_between_members_as_percent_of_their_mean_size": 12.7}, "HSE06 against r²SCAN+rVV10": {"on_each_member's_sign": {"agree": 6, "disagree": 0}, "on_each_pair's_order": {"agree": 15, "disagree": 0}, "mean_difference": 1.21, "mean_absolute_difference_as_percent_of_the_mean_size": 50.0, "mean_absolute_difference_in_changes_between_members_as_percent_of_their_mean_size": 6.5}, "dielectric-dependent hybrid against r²SCAN+rVV10": {"on_each_member's_sign": {"agree": 6, "disagree": 0}, "on_each_pair's_order": {"agree": 15, "disagree": 0}, "mean_difference": 1.05, "mean_absolute_difference_as_percent_of_the_mean_size": 43.6, "mean_absolute_difference_in_changes_between_members_as_percent_of_their_mean_size": 50.7}}}]}